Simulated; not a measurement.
{"formula": "Pd2Ge", "space_group": "P4/nmm", "property": "electric field gradients and quadrupole couplings", "method": {"name": "r²SCAN", "program": "our DFT code", "known_error": "In our tests on 74 crystals, 83 quadrupole couplings of various elements lay typically 10% from the measured ones, and within 25% four times in five, though small ones can be far off."}, "notes": ["The gradients are for atoms at rest. Vzz is the tensor's principal value of largest size. A coupling is the size of eQVzz/h, for the isotope's tabulated quadrupole moment Q (Stone, IAEA, INDC(NDS)-0833, 2021). A site's number counts its element's sites in the structure's order."], "caution": "Some of these results are doubtful; see the notes after them.", "structure": {"origin_choice": 2, "cell": {"a": 3.806, "c": 6.412}, "sites": [["Pd", "2a", 0.75, 0.25, 0], ["Pd", "2c", 0.25, 0.25, 0.3661], ["Ge", "2c", 0.25, 0.25, 0.7414]], "relaxed_in": "r²SCAN", "starting_structure": "a calculated one from the Alexandria database"}, "values": {"sites": {"Pd1": {"Vzz_1e21_V_per_m2": 4.97, "asymmetry": 0.0, "isotope": "105Pd", "quadrupole_coupling_size_MHz": 79.3, "highest_NQR_line_MHz": 23.8}, "Pd2": {"Vzz_1e21_V_per_m2": -4.18, "asymmetry": 0.0, "isotope": "105Pd", "quadrupole_coupling_size_MHz": 66.8, "highest_NQR_line_MHz": 20.0}, "Ge": {"Vzz_1e21_V_per_m2": -6.51, "asymmetry": 0.0, "Vzz_axis": "along c (towards a neighbouring Pd)", "isotope": "73Ge", "quadrupole_coupling_size_MHz": 30.8, "highest_NQR_line_MHz": 5.14}}}, "ground_state": {"method": "r²SCAN", "program": "our DFT code", "energy_above_hull_meV_per_atom": 47, "magnetic_order": "none"}, "notes_on_the_results": {"notes": ["By Löwdin's projections, Ge's p orbital along the axis of Vzz holds 0.98 electrons, and the two across it 0.90 each on average. These counts move charge from anions to cations, so they compare only between sites with like neighbours, and to about 0.03 electron. In our tests an imbalance of under 0.2 electron followed the gradient poorly.", "The gradient at Pd1 and Pd2 is what is left of large parts that cancel. In our repeats of gradients over 0.3 × 10²¹ V/m² that passed our other checks, our DFT code's and VASP's sizes differed by over a quarter at 3 of 36 sites of Pd and 12 of 55 of Pt.", "At Pd1 and Pd2, a coarser mesh of k-points may change the gradient by up to a quarter, or by 0.04 × 10²¹ V/m² where it is small.", "The remaining notes are on the crystal's structure and ground state.", "The crystal lies 47 meV per atom above another structure of this formula, one from the Materials Project in space group P-62m."]}, "run_times": {"this_property": ["Our DFT code, r²SCAN single point with electric field gradients (6 atoms, 4,050 k-points): 12 s on 16 vCPUs (AMD EPYC).", "Our DFT code, r²SCAN single point with electric field gradients (6 atoms, 1,960 k-points): 21 s on 4 vCPUs (AMD EPYC).", "Our DFT code, r²SCAN single point (6 atoms, 968 k-points): 15 s on 4 vCPUs (AMD EPYC).", "Together these used 5.6 vCPU-minutes."]}}